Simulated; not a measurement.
{"series": "Permittivity and gap: Ruddlesden–Popper Sr₂TiO₄ with n times 1 La for Sr and 1 Na for Sr, in the lowest arrangement found, stress-free", "what_changes": "the share", "about": "These values are gathered from the members' own records, and the series may have further members that aren't given here. A pair of members is compared in the methods that have both. The methods disagree on it if two put it in opposite orders, each by more than any stated margin, and it's otherwise too close to tell if one is within that margin. Signs are counted likewise. A percentage is null where the mean size is within the margin. Agreement between methods doesn't show that they're right.", "quantities": [{"quantity": "1000 over the mean static permittivity", "methods_and_checks": [{"for": ["n = 0"], "about": "DFT in VASP at 0 K, in small ordered cells, from structures that the learned potential PET-MAD proposed. Each functional has its own relaxations. A ferroelectric cell's permittivity is that of one frozen domain. So a dopant or strain that makes it more polar can lower it here, and yet raise it at room temperature, by bringing the Curie point nearer. No such permittivity has a check against measurements. Of the checks against measurements that bear on such cells, r²SCAN+rVV10 passed 2 and missed 2, as the members' records say."}, {"for": ["n = 1 in 4 formula units, Sr₆LaNaTi₄O₁₆", "n = 2 in 4 formula units, Sr₄La₂Na₂Ti₄O₁₆"], "about": "DFT in VASP at 0 K, in small ordered cells, from structures that the learned potential PET-MAD proposed. Each functional has its own relaxations. A ferroelectric cell's permittivity is that of one frozen domain. So a dopant or strain that makes it more polar can lower it here, and yet raise it at room temperature, by bringing the Curie point nearer. No such permittivity has a check against measurements. Of the checks against measurements that bear on such cells, r²SCAN+rVV10 passed 2 and missed 3, as the members' records say. It missed the check of changes with doping and alloying. A doped cell is one arrangement in one shape of cell, either of which can decide the sign of a change."}], "members": [{"member": "n = 0", "r²SCAN+rVV10": 18.8, "PBEsol": 15.4, "LDA": 19.5}, {"member": "n = 1 in 4 formula units, Sr₆LaNaTi₄O₁₆", "note": "By formal charges, its ions' shifts give a polarisation in µC/cm² of 4.2 in r²SCAN+rVV10, 5.5 in PBEsol and 5.1 in the LDA. Its own record lists a doubt.", "r²SCAN+rVV10": 16.3, "PBEsol": 19.5, "LDA": 21.7}, {"member": "n = 2 in 4 formula units, Sr₄La₂Na₂Ti₄O₁₆", "note": "As the cell repeats, its added La and Na atoms form endless sheets of sites under 4 Å apart. By formal charges, its ions' shifts give a polarisation in µC/cm² of 6.5 in r²SCAN+rVV10, 7.1 in PBEsol and 7.4 in the LDA.", "r²SCAN+rVV10": 27.7, "PBEsol": 25.5, "LDA": 28.6}], "agreement": {"margin": 0.4, "all methods": {"on_each_member's_sign": {"agree": 3, "disagree": 0}, "on_each_pair's_order": {"agree": 2, "disagree": 1}}, "PBEsol against r²SCAN+rVV10": {"on_each_member's_sign": {"agree": 3, "disagree": 0}, "on_each_pair's_order": {"agree": 2, "disagree": 1}, "mean_difference": -0.8, "mean_absolute_difference_as_percent_of_the_mean_size": 14.0, "mean_absolute_difference_in_changes_between_members_as_percent_of_their_mean_size": 57.9}, "LDA against r²SCAN+rVV10": {"on_each_member's_sign": {"agree": 3, "disagree": 0}, "on_each_pair's_order": {"agree": 2, "disagree": 1}, "mean_difference": 2.33, "mean_absolute_difference_as_percent_of_the_mean_size": 11.1, "mean_absolute_difference_in_changes_between_members_as_percent_of_their_mean_size": 41.2}}}, {"quantity": "the permittivity between fields of ±1 MV/cm along the most polarisable axis", "methods_and_checks": [{"for": ["n = 0"], "about": "DFT in VASP at 0 K, in small ordered cells, from structures that the learned potential PET-MAD proposed. Each functional has its own relaxations. Of the checks against measurements that bear on such cells, r²SCAN+rVV10 passed none and missed 1, as the members' records say."}, {"for": ["n = 1 in 4 formula units, Sr₆LaNaTi₄O₁₆", "n = 2 in 4 formula units, Sr₄La₂Na₂Ti₄O₁₆"], "about": "DFT in VASP at 0 K, in small ordered cells, from structures that the learned potential PET-MAD proposed. Each functional has its own relaxations. Of the checks against measurements that bear on such cells, r²SCAN+rVV10 passed none and missed 1, as the members' records say. A doped cell is one arrangement in one shape of cell, either of which can decide the sign of a change."}], "members": [{"member": "n = 0", "r²SCAN+rVV10": 67.4, "PBEsol": 82.1, "LDA": 65.8}, {"member": "n = 1 in 4 formula units, Sr₆LaNaTi₄O₁₆", "note": "The field switches it in the LDA. Its own record lists a doubt.", "r²SCAN+rVV10": 93.6, "PBEsol": 68.7, "LDA": 99.4}, {"member": "n = 2 in 4 formula units, Sr₄La₂Na₂Ti₄O₁₆", "note": "As the cell repeats, its added La and Na atoms form endless sheets of sites under 4 Å apart.", "PBEsol": 50.2, "LDA": 44.4}]}, {"quantity": "the gap, in eV", "methods_and_checks": [{"for": ["n = 0"], "about": "DFT in VASP at 0 K, in small ordered cells, from structures that the learned potential PET-MAD proposed. Each functional has its own relaxations, but for the hybrids and any G₀W₀, which are on the r²SCAN+rVV10 structures. Of the checks against measurements that bear on such cells, HSE06 passed 1 and missed none, as the members' records say."}, {"for": ["n = 1 in 4 formula units, Sr₆LaNaTi₄O₁₆", "n = 2 in 4 formula units, Sr₄La₂Na₂Ti₄O₁₆"], "about": "DFT in VASP at 0 K, in small ordered cells, from structures that the learned potential PET-MAD proposed. Each functional has its own relaxations, but for the hybrids and any G₀W₀, which are on the r²SCAN+rVV10 structures. Of the checks against measurements that bear on such cells, HSE06 passed 1 and missed none, as the members' records say. A doped cell is one arrangement in one shape of cell, either of which can decide the sign of a change."}], "members": [{"member": "n = 0", "r²SCAN+rVV10": 2.43, "PBEsol": 2.0, "LDA": 1.99, "HSE06": 3.55, "dielectric-dependent hybrid": 3.82, "G₀W₀": 4.24}, {"member": "n = 1 in 4 formula units, Sr₆LaNaTi₄O₁₆", "note": "Its own record lists a doubt.", "r²SCAN+rVV10": 2.45, "PBEsol": 2.03, "LDA": 2.03, "HSE06": 3.58, "dielectric-dependent hybrid": 3.86}, {"member": "n = 2 in 4 formula units, Sr₄La₂Na₂Ti₄O₁₆", "note": "As the cell repeats, its added La and Na atoms form endless sheets of sites under 4 Å apart.", "r²SCAN+rVV10": 2.57, "PBEsol": 2.12, "LDA": 2.1, "HSE06": 3.71, "dielectric-dependent hybrid": 4.01}], "agreement": {"margin": 0.02, "all methods": {"on_each_member's_sign": {"agree": 3, "disagree": 0}, "on_each_pair's_order": {"agree": 2, "disagree": 0, "too_close_to_tell": 1}}, "PBEsol against r²SCAN+rVV10": {"on_each_member's_sign": {"agree": 3, "disagree": 0}, "on_each_pair's_order": {"agree": 2, "disagree": 0, "too_close_to_tell": 1}, "mean_difference": -0.433, "mean_absolute_difference_as_percent_of_the_mean_size": 17.4, "mean_absolute_difference_in_changes_between_members_as_percent_of_their_mean_size": 21.4}, "LDA against r²SCAN+rVV10": {"on_each_member's_sign": {"agree": 3, "disagree": 0}, "on_each_pair's_order": {"agree": 2, "disagree": 0, "too_close_to_tell": 1}, "mean_difference": -0.443, "mean_absolute_difference_as_percent_of_the_mean_size": 17.9, "mean_absolute_difference_in_changes_between_members_as_percent_of_their_mean_size": 35.7}, "HSE06 against r²SCAN+rVV10": {"on_each_member's_sign": {"agree": 3, "disagree": 0}, "on_each_pair's_order": {"agree": 2, "disagree": 0, "too_close_to_tell": 1}, "mean_difference": 1.13, "mean_absolute_difference_as_percent_of_the_mean_size": 45.5, "mean_absolute_difference_in_changes_between_members_as_percent_of_their_mean_size": 14.3}, "dielectric-dependent hybrid against r²SCAN+rVV10": {"on_each_member's_sign": {"agree": 3, "disagree": 0}, "on_each_pair's_order": {"agree": 2, "disagree": 0, "too_close_to_tell": 1}, "mean_difference": 1.41, "mean_absolute_difference_as_percent_of_the_mean_size": 56.9, "mean_absolute_difference_in_changes_between_members_as_percent_of_their_mean_size": 35.7}}}]}